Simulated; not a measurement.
{"step": "Ru(CH3NC(CH3)NCH2)(Me-amd)(CO)2* → Ru(Me-amd)(CO)2* + CH3NC(CH3)NCH2*", "abbreviations": {"Me-amd": "N,N'-dimethylacetamidinate, C4H9N2"}, "face": "Ru(10-15)", "about": "Part of a network of reactions for the thermal atomic layer deposition of Ru on itself. The slab was cut from the crystal at rev-vdW-DF2's lattice (a = 2.711, c = 4.276 Å), and is 7.2 Å thick, with its lowest 50% of atoms held. It has narrow (0001) terraces, between steps of both close-packed sorts. In rev-vdW-DF2's tests of this slab with Cl, CO and an adatom, a finer k-mesh than the energies' moved an energy of adsorption by up to 0.01 eV (0.6%), a wider cell (where the site was the same) by 0.01 eV (0.6%), and more held layers by 0.13 eV (7.0%), where the percentages are of those energies' mean size.", "method": "Plane-wave PAW DFT in our DFT code. rev-vdW-DF2 made the structures and vibrations, from starts that learned potentials proposed, and r²SCAN+rVV10, optB88-vdW and RPBE are single points on those structures. optB88-vdW is close kin to rev-vdW-DF2, so their agreement shows little, and RPBE has no dispersion, so it binds large fragments too weakly. A star marks what is adsorbed. Each fragment is alone in its cell on a clean face, where a film that grows is crowded and rough. Energies are electronic, with no zero-point energy unless they say so. The slab is Ru100, with its lowest 50 atoms held, in a cell of 1.69 nm² by 25 Å, with a dipole correction. Its k-mesh is 2×2 shifted for structures and 2×2 shifted for energies, which are extrapolated from a Gaussian smearing of 0.2 eV. Each energy had a search for lower electronic states. rev-vdW-DF2's also tested for a magnet, and the other methods have spin only where it found one. Wavenumbers are with the slab held still, so by the reduced mass the stretch of a bond to one of its atoms is too low, by up to about half where that atom is much the lighter. Reactants and products are each at their lowest found, and apart, from runs that aren't among those timed here. Atoms count as bonded within 1.22 times the sum of their covalent radii plus 0.1 Å, and hollows of different stacking aren't told apart.", "search": "The learned potential PET-MAD began 32 scans, and refined the lowest, which it also tried at 24 other places. Another learned potential climbed from 32 copies of the lowest tops. DFT tried 1 of the lowest paths, and a lower one may exist. Moves between sites and conformers are taken to be faster than the step. One calculator jumped between all these structures, which is the likely cause of any warning on its trajectory's energy.", "known_errors": ["Against 15 barriers of small molecules on Ru, Rh, Ir and NiAl, derived from measurements (three are those of functionals that match molecular beams, one of them RPBE), the mean absolute error was 0.41 eV (46% of the mean size) in rev-vdW-DF2, 0.50 (55%) in r²SCAN+rVV10, 0.35 (39%) in optB88-vdW and 0.16 (18%) in RPBE. On average rev-vdW-DF2 put the 7 from the gas 0.56 eV (77%) too low, the 5 splittings on the surface 0.29 eV (31%) too low and the 3 recombinations 0.28 eV (22%) too high. In rev-vdW-DF2, 29 differences between them of over 0.2 eV (0.87 on average) were 58% off, and 86% had the right sign. So rev-vdW-DF2 missed our pass mark (0.2 eV and 25%, with differences under 50% off and 85% right in sign). RPBE met it. Trends between faces are barely tested. No measured case had a halogen, a precursor or a large ligand, or was on Mo or a silicide.", "In all 26 whole reactions that were checked against tabulated enthalpies (of metal halides, carbonyls and RuO₄), all four methods put the way from the gaseous precursor to the film too far uphill, by a mean 1.6 to 1.9 eV a molecule (47% to 57% of the mean size). Their spread doesn't show this error, and how it's shared among the steps is unknown.", "A random 162 steps were searched again on PET-MAD alone, about three times as hard and from another seed. In rev-vdW-DF2 its top was over 0.1 eV lower (about 14% of a typical barrier) in 24, and that much higher in 11. Only 10 of the lower ones were converged saddles that lead to the products, and those were at most 0.5 eV lower.", "As a test of the program alone, VASP made r²SCAN+rVV10 single points on the same structures for 1099 steps of smaller fragments without spin. Its barriers differed from our DFT code's by a mean 0.004 eV (0.6% of their mean size), and by at most 0.03."], "outcome": "The top is a saddle that was converged on DFT's forces, with a negative curvature along its mode. DFT relaxations from its two sides gave the structures before and after it. Those could stop at 0.05 eV/Å, so either may be a shelf and no true minimum.", "top_above_the_reactants_eV": {"rev-vdW-DF2": 0.44, "r²SCAN+rVV10": 0.39, "optB88-vdW": 0.36, "RPBE": 0.17, "range": "0.27 eV, 79% of their mean size (0.08 eV without RPBE)"}, "reaction_energy_eV": {"rev-vdW-DF2": -1.42, "r²SCAN+rVV10": -1.49, "optB88-vdW": -1.42, "RPBE": -2.01, "range": "0.59 eV, 37% of their mean size (0.07 eV without RPBE)", "signs": "agree"}, "rates": {"about": "By transition-state theory, at kT/h over the highest in free energy of the top and the two sides, with no tunnelling, diffusion or count of equivalent paths. Where two fragments meet, a constant is per site, and is to be multiplied by both coverages. The adsorbate's atoms vibrate harmonically on a rigid slab, with imaginary modes and those under 50 cm⁻¹ raised to that, which understates the entropy of what is loosely bound.", "°C": [200, 300, 400], "forward": {"rev-vdW-DF2_zero_point_change_to_the_top_eV": 0.0, "rev-vdW-DF2_prefactor_over_the_top_at_300_°C_per_s": "2.0e+12", "log10_rate_constant_per_s": {"rev-vdW-DF2": [7.6, 8.5, 9.1], "r²SCAN+rVV10": [8.1, 8.9, 9.4], "optB88-vdW": [8.5, 9.1, 9.6], "RPBE": [10.5, 10.8, 11.1], "range": [2.9, 2.3, 2.0], "range_without_RPBE": [0.9, 0.6, 0.5]}}, "backward": {"rev-vdW-DF2_zero_point_change_to_the_top_eV": 0.06, "rev-vdW-DF2_prefactor_over_the_top_at_300_°C_per_s": "9.5e+10", "log10_rate_constant_per_s": {"rev-vdW-DF2": [-9.4, -5.9, -3.4], "r²SCAN+rVV10": [-9.7, -6.1, -3.6], "optB88-vdW": [-8.6, -5.2, -2.9], "RPBE": [-12.8, -8.7, -5.8], "range": [4.2, 3.5, 2.9], "range_without_RPBE": [1.1, 0.9, 0.7]}}}, "in_rev-vdW-DF2": {"apart": {"Ru(CH3NC(CH3)NCH2)(Me-amd)(CO)2*": "Ru to 5 Ru; C to 1 Ru (×2); N to 2 Ru (×2); C to 2 Ru; O to 1 Ru", "Ru(Me-amd)(CO)2*": "Ru to 5 Ru; N to 1 Ru (×2); C to 1 Ru (×2)", "CH3NC(CH3)NCH2*": "C to 1 Ru; N to 1 Ru (×2)"}, "along_the_path": {"before": {"eV_against_the_top_on_the_structures_mesh": -0.23, "parting_Ru1–N11_Å": 2.15, "bonded": "Ru to 4 Ru; C to 1 Ru (×2); N to 1 Ru (×3); C to 2 Ru; O to 1 Ru"}, "top": {"eV_against_the_top_on_the_structures_mesh": 0.0, "parting_Ru1–N11_Å": 2.28, "bonded": "Ru to 4 Ru; C to 1 Ru (×2); N to 1 Ru (×3); C to 2 Ru; O to 1 Ru"}, "after": {"eV_against_the_top_on_the_structures_mesh": -1.52, "parting_Ru1–N11_Å": 3.13, "bonded": "Ru to 5 Ru; C to 1 Ru (×2); N to 1 Ru (×3); N to 2 Ru; C to 2 Ru"}}, "at_the_top": {"bonds_to_the_slab_Å": {"Ru1–Ru(s)": [2.56, 2.7, 2.81, 2.96], "C2–Ru(s)": [2.15], "N5–Ru(s)": [1.97], "N20–Ru(s)": [2.18], "N26–Ru(s)": [2.05], "C31–Ru(s)": [1.98], "C33–Ru(s)": [2.13, 2.29], "O34–Ru(s)": [2.13]}, "own_bonds_Å": {"C2–N5": 1.45, "N5–C6": 1.32, "C6–C7": 1.51, "Ru1–N11": 2.28, "C6–N11": 1.36, "N11–C12": 1.48, "Ru1–N20": 2.24, "C16–N20": 1.48, "N20–C21": 1.4, "C21–C22": 1.51, "C21–N26": 1.31, "N26–C27": 1.47, "Ru1–C31": 2.11, "C31–O32": 1.19, "Ru1–C33": 1.94, "C33–O34": 1.25}, "bader_charge_e": -1.38, "bader_charges_e": {"Ru1": 0.6, "C2": 0.13, "N5": -1.14, "C6": 1.01, "C7": 0.01, "N11": -1.05, "C12": 0.31, "C16": 0.28, "N20": -1.03, "C21": 0.96, "C22": 0.02, "N26": -1.12, "C27": 0.31, "C31": 0.71, "O32": -1.12, "C33": 0.45, "O34": -1.06}, "work_function_eV": {"clean": 4.87, "with_it": 3.75}, "d_band_centre_of_the_bonded_atoms_when_clean_eV": -1.41, "largest_move_of_a_slab_atom_Å": 0.2, "wavenumbers_cm-1": "55i 54 74 82 98 104 108 116 125 142 151 154 155 161 186 191 196 203 223 226 237 242 263 274 280 293 323 326 343 363 372 382 384 415 421 454 464 499 516 526 533 549 551 626 647 797 814 929 949 989 994 1001 1007 1017 1069 1076 1081 1087 1100 1109 1117 1121 1132 1258 1317 1343 1345 1373 1379 1384 1398 1408 1412 1414 1420 1426 1428 1430 1438 1447 1449 1458 1473 1534 1719 2883 2887 2899 2916 2939 2943 2949 2961 2973 2982 2999 3007 3010 3011 3047 3056 3097", "structure_Å": "Ru1 0.00 0.00 1.03; C2 3.90 -3.05 1.79; H3 3.23 -3.89 2.04; H4 4.75 -2.99 2.51; N5 3.19 -1.79 1.68; C6 2.60 -1.11 2.64; C7 2.82 -1.56 4.07; H8 3.00 -2.64 4.09; H9 1.97 -1.32 4.72; H10 3.71 -1.06 4.49; N11 1.86 -0.01 2.35; C12 1.67 0.90 3.50; H13 1.41 1.90 3.15; H14 0.85 0.56 4.17; H15 2.59 0.98 4.09; C16 0.26 -3.01 2.04; H17 -0.19 -4.01 2.15; H18 0.67 -2.70 3.02; H19 1.09 -3.07 1.32; N20 -0.74 -2.05 1.52; C21 -1.81 -1.92 2.41; C22 -1.53 -1.73 3.88; H23 -2.17 -0.92 4.27; H24 -0.49 -1.44 4.04; H25 -1.74 -2.64 4.46; N26 -3.04 -1.95 1.97; C27 -4.16 -1.76 2.89; H28 -5.09 -2.04 2.38; H29 -4.06 -2.40 3.79; H30 -4.23 -0.71 3.20; C31 -1.97 0.72 1.31; O32 -2.41 1.15 2.33; C33 0.36 1.90 1.03; O34 0.13 2.91 1.73; Ru(s) 0.24 0.03 -1.51; Ru(s) -2.29 0.24 -0.58; Ru(s) -1.06 -2.22 -0.63; Ru(s) 2.22 1.10 -0.04; Ru(s) 4.84 -3.54 -0.08; Ru(s) 3.60 -1.22 -0.16; Ru(s) -3.63 -2.06 0.01; Ru(s) 0.96 3.61 -0.10"}}, "notes": ["Whatever has over nine atoms other than H is in a wider cell than the rest. Each energy is taken against its own cell's clean slab.", "Past the top further bonds part, to give Ru(CO)* + Me-amd* + CH3NC(CH3)NCH2* + CO*, so the path doesn't end at the equation's products, and any backward rate follows only from detailed balance."], "run_times": ["a search for a fragment's poses with the learned potential PET-MAD (134 atoms): 2,371 s on 16 vCPUs (Intel Xeon).", "a search for a step's saddles with the learned potential PET-MAD (134 atoms): 3,144 s on 16 vCPUs (AMD EPYC).", "rev-vdW-DF2 search for a saddle and its ends in our DFT code, with the learned potential PET-MAD choosing the steps (134 atoms): 6,619 s on 16 vCPUs (Intel Xeon).", "rev-vdW-DF2 relaxation of a slab in our DFT code (100 atoms): 60 s on 16 vCPUs (AMD EPYC).", "rev-vdW-DF2 single point on a slab in our DFT code, with a search for lower electronic states, 3 runs (100 to 134 atoms): 44 to 1,189 s each on 16 vCPUs (AMD EPYC, Intel Xeon).", "r²SCAN+rVV10 single point on a slab in our DFT code, with a search for lower electronic states, 2 runs (100 to 134 atoms): 226 to 340 s each on 16 vCPUs (AMD EPYC).", "optB88-vdW single point on a slab in our DFT code, with a search for lower electronic states, 2 runs (100 to 134 atoms): 54 to 80 s each on 16 vCPUs (AMD EPYC).", "RPBE single point on a slab in our DFT code, with a search for lower electronic states, 2 runs (100 to 134 atoms): 55 to 59 s each on 16 vCPUs (AMD EPYC, Intel Xeon).", "searches for saddles and their ends with a learned potential, and not DFT (134 atoms): 57 s on one shared H100.", "rev-vdW-DF2 force constants of an adsorbate by finite differences in our DFT code, 6 runs (134 atoms): 1,270 to 2,832 s each on 16 vCPUs (AMD EPYC, Intel Xeon)."]}